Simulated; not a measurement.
{"title": "On ScF₃(100) at its fivefold site, In(CH₃)₃ hands one CH₃ to one Sc atom, and leaves with one of the surface's halogen atoms", "sort": "barrier of a ligand exchange", "process": "A model of a step in thermal atomic layer etching. Materials and reagents are varied systematically, so this pair needn't be a known or workable etch.", "equation": "F* + In(CH₃)₃ → CH₃* + InF(CH₃)₂", "notation": "A star marks what is bound to the surface. Each gas is the one written molecule, though some would condense or form dimers, as those of Al and Ga do strongly.", "surface": "ScF₃(100) at its fivefold site. The reacting atom is one of the top Sc atoms, chosen for its low coordination. It starts with 5 F as neighbours, of which no F is terminal. Only paths that hand the ligand to that atom were searched.", "series": [{"series": "On fluorides and fluorinated surfaces, In(CH₃)₃ hands one CH₃ to a metal atom, and leaves with one of the surface's halogen atoms", "what_changes": "the surface", "here": "ScF₃(100) at its fivefold site"}, {"series": "On ScF₃(100) at its fivefold site, a reagent hands one CH₃ to one Sc atom, and leaves with one of the surface's halogen atoms", "what_changes": "the reagent", "here": "In(CH₃)₃"}, {"series": "On ScF₃(100) at its fivefold site, M(CH₃)₃ hands one CH₃ to one Sc atom, and leaves with one of the surface's halogen atoms", "what_changes": "the central atom M", "here": "In"}], "method": {"slab": "The slab was cut from the crystal, at r²SCAN+rVV10's lattice, as a stoichiometric and nonpolar one whose ending the learned potential PET-MAD chose. Both its sides were relaxed in r²SCAN+rVV10 before its lowest atoms were held. For this record DFT relaxed all but the 35 held atoms of the slab's 120 (Sc₃₀F₉₀), in a periodic cell of 12.72 by 12.72 Å at 90° (1.62 nm²) that is 30 Å high.", "dft": "Plane-wave PAW DFT, with a cutoff of 570 eV (around which the plane waves fade out), the Γ point alone, Gaussian smearing of 0.02 eV and a dipole correction. Each gas is one molecule in a box, at the same cutoff. Structures were converged on r²SCAN+rVV10's own forces, to 0.03 eV/Å unless a doubt says otherwise, by our optimiser, in which a learned potential only chooses the next point. Each energy is then a single point with a search for lower electronic states, magnetic ones included. The values in HSE06-D3(BJ), rev-vdW-DF2, RPBE and ωB97M-V are such single points on r²SCAN+rVV10's structures, and not those methods' own minima or saddles. RPBE has no dispersion term, so can put a state that dispersion binds, as it does a large adsorbed molecule, far too high.", "search": "Paths were searched with the potential PET-MAD (PET-MAD-S 1.6, learned from r²SCAN without spin), with D3(BJ) added. From 48 choices of reacting atoms it relaxed 202 poses with the bonds half made, tried to climb from 39 of them to saddles, and drove the bonds from 20 other starts, and found 22 paths, repeats included. The choices were of these sorts: In goes to a bridging F of the same Sc atom; In goes to a terminal F that isn't bonded to that Sc atom. 2 of the lowest paths were then tried in DFT. The record gives one that runs downhill from the gas if there is one, and otherwise the lowest, preferring those without side reactions. A lower path, or another reaction altogether, may exist. Any barrier between the gas and the path's start wasn't searched for in DFT. Where a path's products lie above its saddle, it was ranked mostly by their energy in the potential. The potential also searched for deeper bound states, from about 30 starts in which the ligand had already passed. In r²SCAN+rVV10, none had a rise to the products over 0.1 eV above the path's largest.", "warnings": "The optimiser's points go through the program's interface for dynamics, which can warn of a trajectory's energy whenever the search jumps to an unrelated structure. A real change of electronic state at a given structure shows against its single point, and is then listed as a doubt."}, "known_errors": ["This sort missed our check against the temperatures at which chlorosilanes begin to exchange Cl for F on fluoride powders, which tests only an order. Over 14 cases, the path's highest point over the free reagent in r²SCAN+rVV10 put 16 of 22 like pairs (73%) in the measured order, where the mark was 75% and chance gives 50%. No other reagent or sort of surface was tested. Si(CH₃)₄, which doesn't react, lay above SiCl₄ on 5 of the 5 fluorides that have both values, where the mark was 5 of 6. No single step's measured barrier was found.", "A search with twice the effort and another seed led DFT to a highest saddle or a product over 0.1 eV lower in 8 of 28 repeated cases (by up to 1.19 eV), and to another sort of outcome in 3. On bare oxides alone, it found a lower one in 4 of 7. A finer k-mesh changed 14 cases' energies by 0.003 eV on average (0.4% of their mean size), and by at most 0.01.", "Molecules and crystals passed our check of the changes between like cases, against measured or tabulated enthalpies, which include the vibrations that these energies lack. r²SCAN+rVV10's mean errors, with their shares of the enthalpies' mean size, were 0.17 eV (5%) for 19 sublimations of halides, 0.10 eV (9%) for 13 gaseous dimers and adducts, 0.31 eV (33%) for 9 gas reactions that each exchange two to four F for Cl (half of it from InF₃ alone) and 0.33 eV (35%) for 4 reactions that form gaseous acetylacetonates. In the first two groups its values mostly lie above the enthalpies. On r²SCAN+rVV10's structures the four shares were 4, 8, 50 and 52% in HSE06-D3(BJ); 11, 10, 39 and 46% in rev-vdW-DF2; 43, 42, 41 and 53% in RPBE; 4, 5, 35 and 24% in ωB97M-V.", "Energies are electronic ones, extrapolated to no smearing, with no zero-point, thermal or entropy terms and no spin–orbit coupling. They hold for this slab and coverage, and the slab's size wasn't varied for this case."], "doubts": ["Some of these results are doubtful; see the notes after them."], "reacting_bonds": {"site_and_mechanism": "In goes to a terminal F that isn't bonded to that Sc atom", "bonds_to_form": ["C122–Sc23", "In121–F111"], "bonds_to_break": ["In121–C122"]}, "outcome": "No saddle was found on this path. The atoms were dragged into the product's bonding, and fell out of it when they were let go. So as far as it was followed, the step needs only the rise to the products apart. The rest of the way to the gas wasn't calculated.", "values": [{"quantity": "rise with no saddle", "definition": "The energy of the products apart less that of the adsorbed complex. r²SCAN+rVV10 found no saddle on the way. The other methods didn't test for one.", "eV": {"r²SCAN+rVV10": 3.57, "HSE06-D3(BJ)": 3.43, "rev-vdW-DF2": 3.08, "RPBE": 2.02, "ωB97M-V": 3.56}, "agreement": "The slab's 4 methods with dispersion span 0.49 eV, or 14% of r²SCAN+rVV10's value."}, {"quantity": "adsorption energy", "definition": "The energy of the adsorbed complex less that of the reactants apart. It's negative where the gas binds. That state is a chemically bound adduct, with In121–F115 formed. Only places near the reacting sites were searched.", "eV": {"r²SCAN+rVV10": -1.66, "HSE06-D3(BJ)": -1.48, "rev-vdW-DF2": -1.21, "RPBE": -0.1, "ωB97M-V": -1.58}, "agreement": "The slab's 4 methods with dispersion agree on the sign, and span 0.45 eV, or 27% of r²SCAN+rVV10's value. RPBE, without dispersion, has the same sign as r²SCAN+rVV10."}, {"quantity": "reaction energy", "definition": "The energy of the products apart less that of the reactants apart. It's negative where the step releases energy. The surface after was relaxed from this path's end, and may not be in its lowest form.", "eV": {"r²SCAN+rVV10": 1.92, "HSE06-D3(BJ)": 1.95, "rev-vdW-DF2": 1.87, "RPBE": 1.92, "ωB97M-V": 1.97}, "agreement": "The slab's 4 methods with dispersion agree on the sign, and span 0.10 eV, or 5% of r²SCAN+rVV10's value. RPBE, without dispersion, has the same sign as r²SCAN+rVV10."}, {"quantity": "reaction energy once the surface has settled", "definition": "The same equation's energy, with the surface after in the lowest form that a separate search found for the ligand on that atom. It was relaxed by DFT, at a cutoff of 570 eV throughout, and no path to it was calculated. This record's doubts don't cover that form. r²SCAN+rVV10 chose that product, and in RPBE the path's own is lower.", "eV": {"r²SCAN+rVV10": 1.43, "rev-vdW-DF2": 1.6, "RPBE": 2.17, "HSE06-D3(BJ)": 1.75, "ωB97M-V": 1.49}, "agreement": "The slab's 4 methods with dispersion agree on the sign, and span 0.32 eV, or 22% of r²SCAN+rVV10's value. RPBE, without dispersion, has the same sign as r²SCAN+rVV10."}], "notes": ["DFT also converged a saddle of a proposed path, at -0.90 eV from the reactants apart, which isn't on the path that is given."], "states": {"about": "All of these are r²SCAN+rVV10's, unless a key names another method. An atom's number is its place in the cell, and a bonded neighbour is any atom within about 1.3 times the sum of the covalent radii, which at a saddle can be a mere contact. Energies count from the surface before the step, with any arriving gas far away. Stiff vibrations are the harmonic ones above 1300 cm⁻¹, of the atoms around the reacting bonds alone. A slab's gap and edges are those of the whole thin slab at its k-points, surface states and underside included, so they aren't the material's own. Where a molecule has no bound empty level, its LUMO is a state of its box. The dipole is the whole cell's, and is positive where its positive end is on top.", "in_order": [{"state": "the surface before the step", "is": "a minimum", "bonded_neighbours_Å": {"Sc23": "F70 1.92, F97 1.98, F98 1.99, F99 1.99, F92 1.99", "F111": "Sc22 1.83"}, "bader_charges_e": {"Sc23": 2.27, "F111": -0.69}, "gap_eV": {"r²SCAN+rVV10": 5.96, "HSE06-D3(BJ)": 7.66}, "band_edges_from_the_vacuum_eV": {"r²SCAN+rVV10": {"highest_filled": -10.08, "lowest_empty": -4.12}, "HSE06-D3(BJ)": {"highest_filled": -11.18, "lowest_empty": -3.52}}, "dipole_e_Å": 0.01}, {"state": "the arriving gas", "is": "a molecule of InC₃H₉", "lengths_Å": {"In121–C122": 2.17}, "stiff_vibrations_per_cm": [1450, 1453, 3028, 3105, 3128], "bonded_neighbours_Å": {"In121": "C122 2.17, C126 2.17, C130 2.17", "C122": "H123 1.09, H124 1.09, H125 1.09, In121 2.17"}, "bader_charges_e": {"In121": 1.23, "C122": -0.38}, "homo_lumo_gap_eV": {"r²SCAN+rVV10": 4.75, "HSE06-D3(BJ)": 5.39}}, {"state": "the adsorbed complex", "is": "a minimum off the path, the lowest that was found with the gas whole, which may lie at another site", "energy_eV": -1.66, "lengths_Å": {"In121–C122": 2.22, "In121–F115": 2.29, "C130–Sc23": 2.65}, "stiff_vibrations_per_cm": [1447, 1454, 3016, 3145, 3157], "bonded_neighbours_Å": {"Sc23": "F70 1.97, F98 2.00, F97 2.00, F99 2.03, F92 2.04, H133 2.26, C130 2.65", "F115": "Sc30 1.93, In121 2.29", "In121": "C126 2.15, C122 2.22, C130 2.23, F115 2.29", "C122": "H125 1.09, H123 1.09, H124 1.09, In121 2.22, Sc21 2.70", "C130": "H131 1.09, H133 1.09, H132 1.09, In121 2.23, Sc23 2.65"}, "bader_charges_e": {"Sc23": 2.25, "F115": -0.76, "In121": 1.38, "C122": -0.44, "C130": -0.45, "sum over the atoms from the gas": 0.14}, "gap_eV": {"r²SCAN+rVV10": 3.3, "HSE06-D3(BJ)": 4.46}, "dipole_e_Å": 0.6, "other_bonds_since_the_reactants": "Sc21–C122, Sc21–H123, Sc23–C130, Sc23–H133 and F115–In121 formed"}, {"state": "the path's start", "is": "a minimum", "energy_eV": -1.38, "lengths_Å": {"C122–Sc23": 2.47, "In121–F111": 2.35, "In121–C122": 2.27}}, {"state": "the path's end", "is": "no minimum, but the point to which the atoms were dragged", "energy_eV": 1.37, "lengths_Å": {"C122–Sc23": 2.2, "In121–F111": 2.02, "In121–C122": 4.33}, "other_bonds_since_the_reactants": "Sc22–F111 parted"}, {"state": "the surface after the step", "is": "a minimum", "lengths_Å": {"C122–Sc23": 2.17}, "stiff_vibrations_per_cm": [1419, 1426, 2973, 3053, 3060], "bonded_neighbours_Å": {"Sc23": "F99 2.03, F98 2.04, F92 2.05, F97 2.15, F70 2.20, C122 2.17", "C122": "H124 1.10, H123 1.10, H125 1.10, Sc23 2.17"}, "bader_charges_e": {"Sc23": 2.15, "C122": -0.51}, "gap_eV": {"r²SCAN+rVV10": 1.75, "HSE06-D3(BJ)": 2.98}, "band_edges_from_the_vacuum_eV": {"r²SCAN+rVV10": {"highest_filled": -5.88, "lowest_empty": -4.13}, "HSE06-D3(BJ)": {"highest_filled": -6.52, "lowest_empty": -3.54}}, "dipole_e_Å": 0.19}, {"state": "the leaving gas", "is": "a molecule of InC₂H₆F", "lengths_Å": {"In121–F111": 1.99}, "bonded_neighbours_Å": {"F111": "In121 1.99", "In121": "F111 1.99, C130 2.13, C126 2.13"}, "bader_charges_e": {"F111": -0.77, "In121": 1.41}, "homo_lumo_gap_eV": {"r²SCAN+rVV10": 5.31, "HSE06-D3(BJ)": 6.0}}]}, "structures": {"about": "Positions in Å of the reacting groups and the atoms that hold them, with the vacuum along +z. The minima and saddles are r²SCAN+rVV10's. The slab is periodic in its plane, so two bonded atoms may be printed a cell apart.", "the path's start": "Sc22 10.18 5.06 16.30; Sc23 8.92 1.26 15.99; F70 8.82 1.26 14.00; F92 10.82 0.60 15.88; F97 9.56 3.20 15.86; F98 7.00 1.87 16.01; F99 8.29 -0.64 16.14; F111 10.04 4.76 18.18; In121 9.60 3.33 19.98; C122 9.13 1.78 18.39; H123 8.32 2.35 17.93; H124 10.11 1.78 17.92; H125 8.82 0.82 18.79; C126 7.82 4.36 20.61; H127 7.59 4.18 21.66; H128 7.96 5.44 20.48; H129 6.97 4.03 20.01; C130 11.63 3.15 20.66; H131 12.13 4.11 20.59; H132 11.68 2.82 21.70; H133 12.15 2.42 20.04", "the surface after the step": "Sc22 10.19 5.06 16.11; Sc23 8.91 1.20 16.17; F70 8.89 1.53 14.00; F92 10.85 0.61 15.85; F97 9.58 3.25 16.24; F98 6.99 1.89 16.11; F99 8.27 -0.70 15.88; C122 9.06 1.17 18.34; H123 8.39 1.91 18.79; H124 10.08 1.36 18.69; H125 8.76 0.19 18.74"}, "notes_on_the_results": {"doubts": ["This path leaves the surface 0.49 eV above its lowest form, so its reaction energy, and any rise to its products, overstate what the exchange has to cost."]}, "run_times": ["search for a molecule's low forms with the learned potential OrbMol-v2, 2 runs (10 to 13 atoms): 16 to 18 s each on 8 vCPUs (AMD EPYC).", "search for the step's paths with the learned potential PET-MAD and D3(BJ) (133 atoms): 2,656 s on 16 vCPUs (Intel Xeon).", "r²SCAN+rVV10 relaxation, with the learned potential PET-MAD choosing the steps, 11 runs (120 to 133 atoms): 62 to 482 s each on 16 vCPUs (AMD EPYC, AMD EPYC 9755, Intel Xeon).", "r²SCAN+rVV10 single point, with a search for lower electronic states, 13 runs (120 to 133 atoms): 87 to 324 s each on 16 vCPUs (AMD EPYC, AMD EPYC 9755, Intel Xeon, Intel Xeon 6975P-C).", "r²SCAN+rVV10 relaxation of a molecule in the DFT code, with the learned potential PET-MAD choosing the steps, 3 runs (10 to 13 atoms): 26 to 37 s each on 8 vCPUs (AMD EPYC).", "r²SCAN+rVV10 single point of a molecule in the DFT code, with a search for lower electronic states, 5 runs (10 to 13 atoms): 39 to 58 s each on 8 vCPUs (AMD EPYC, Intel Xeon).", "r²SCAN+rVV10 search for saddles and their ends in the DFT code, with the learned potential PET-MAD choosing the steps (133 atoms): 1,331 s on 16 vCPUs (AMD EPYC).", "rev-vdW-DF2 single point of a molecule in the DFT code, with a search for lower electronic states, 4 runs (10 to 13 atoms): 19 to 43 s each on 8 vCPUs (AMD EPYC).", "RPBE single point of a molecule in the DFT code, with a search for lower electronic states, 4 runs (10 to 13 atoms): 10 to 28 s each on 8 vCPUs (AMD EPYC).", "HSE06-D3(BJ) single point of a molecule in the DFT code, with a search for lower electronic states, 3 runs (10 to 13 atoms): 25 to 63 s each on 8 vCPUs (AMD EPYC).", "ωB97M-V single point of a molecule in the DFT code, with a search for lower electronic states, 2 runs (10 to 13 atoms): 60 to 87 s each on 8 vCPUs (AMD EPYC).", "rev-vdW-DF2 single point, with a search for lower electronic states, 3 runs (120 to 123 atoms): 55 to 151 s each on 16 vCPUs (AMD EPYC, AMD EPYC 9755).", "RPBE single point, with a search for lower electronic states, 3 runs (120 to 123 atoms): 38 to 135 s each on 16 vCPUs (AMD EPYC, AMD EPYC 9755, Intel Xeon).", "HSE06-D3(BJ) single point, with a search for lower electronic states (120 atoms): 1,115 s on 16 vCPUs (Intel Xeon).", "ωB97M-V single point, with a search for lower electronic states (120 atoms): 3,091 s on 16 vCPUs (Intel Xeon).", "rev-vdW-DF2 single points on 2 structures in the DFT code, with a search for lower electronic states (133 atoms): 208 s on 16 vCPUs (AMD EPYC).", "RPBE single points on 2 structures in the DFT code, with a search for lower electronic states (133 atoms): 197 s on 16 vCPUs (Intel Xeon).", "HSE06-D3(BJ) single points on 2 structures in the DFT code, with a search for lower electronic states (133 atoms): 39 s on one H100.", "ωB97M-V single points on 2 structures in the DFT code, with a search for lower electronic states (133 atoms): 112 s on one H100.", "r²SCAN+rVV10 force constants by finite differences in the DFT code, 3 runs (120 to 133 atoms): 526 to 1,720 s each on 16 vCPUs (AMD EPYC, Intel Xeon).", "r²SCAN+rVV10 force constants by finite differences in the DFT code, 2 runs (10 to 13 atoms): 94 to 911 s each on 8 vCPUs (AMD EPYC, Intel Xeon).", "search for bound states with the learned potential PET-MAD and D3(BJ) (133 atoms): 555 s on 16 vCPUs (AMD EPYC).", "search for low forms with the learned potential PET-MAD and D3(BJ), 2 runs (116 to 123 atoms): 1,064 to 2,608 s each on 16 vCPUs (AMD EPYC, Intel Xeon).", "search for low forms with the learned potential PET-MAD and D3(BJ), 2 runs (116 to 120 atoms): 1,873 to 3,007 s each on 32 vCPUs (AMD EPYC).", "HSE06-D3(BJ) single point, with a search for lower electronic states, 2 runs (120 to 123 atoms): 21 to 24 s each on one H100.", "ωB97M-V single point, with a search for lower electronic states (120 atoms): 54 s on one H200.", "ωB97M-V single point, with a search for lower electronic states (123 atoms): 57 s on one H100.", "r²SCAN+rVV10 relaxation of a molecule in the DFT code, with the learned potential OrbMol-v2 choosing the steps, 2 runs (10 to 13 atoms): 21 to 29 s each on 16 vCPUs (AMD EPYC).", "HSE06-D3(BJ) single point of a molecule in the DFT code, with a search for lower electronic states (13 atoms): 15 s on one H200.", "ωB97M-V single point of a molecule in the DFT code, with a search for lower electronic states, 2 runs (10 to 13 atoms): 16 to 29 s each on one H200.", "a run of the DFT code that needed more memory (10 atoms): 86 s on 8 vCPUs (AMD EPYC)."]}